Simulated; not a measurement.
{"formula": "Ca2Pt4AlGe3", "space_group": "P-4m2", "property": "orbital make-up of the electronic states", "method": {"name": "r²SCAN, with Löwdin's projections of the states", "program": "our DFT code", "known_error": "In our tests on 61 crystals, our DFT code and VASP agreed within 0.05 eV on a centre and 1 point on a share nine times in ten, but another choice of orbitals often changes a share by 10 to 60% of itself, and typically moves a centre by 0.1 eV, or by 0.3 for an early metal's d and 0.7 for a metal's p."}, "notes": ["Our DFT code projects the states on free atoms' orbitals, made orthogonal by Löwdin's method, and our own script averages over energy, so counts and shares are approximate.", "A shell's centre is the mean energy of the middle 80% of its filled states, over all its element's atoms, and its marks are the means around their 10% and 90% points. Its count includes its share of the bonds, so a formally empty shell has one too.", "Energies are from the Fermi level, and states are counted down to −12 eV, or −17 for Al 3p, Ge 4s and Ge 4p. A shell may have gaps between its marks, so its centre is a mean and needn't be a level. Weight in a distant band can pull a mark far out, and the centre too.", "Densities of states are of both spins, and are converged to about 5%, except beside narrow peaks and in dips. Those at the Fermi level are averaged over about 0.1 eV, so beside a steep edge they take in its tail.", "The rest of the states lies in shells that aren't named, such as most elements' outer s, or in no orbital, as between the atoms. Most metals' empty p shells aren't projected on, so their neighbours' counts and shares take in part of that weight.", "The empty d shell of Ca is projected on for the shares, and not for the counts.", "The d shell of Ca is wide enough to take in part of the neighbours' states, so its weight at the Fermi level can be too high.", "These states are calculated without spin–orbit coupling, which would split Pt 5d."], "structure": {"cell": {"a": 4.192, "c": 10.55}, "sites": [["Ca", "2g", 0, 0.5, 0.2493], ["Pt", "1a", 0, 0, 0], ["Pt", "1b", 0.5, 0.5, 0], ["Pt", "2g", 0, 0.5, 0.6335], ["Al", "1c", 0.5, 0.5, 0.5], ["Ge", "1d", 0, 0, 0.5], ["Ge", "2g", 0, 0.5, 0.8657]], "relaxed_in": "r²SCAN", "starting_structure": "a calculated one from the Alexandria database"}, "values": {"filled_shells": {"Pt 5d": {"electrons_per_atom": 9.1, "centre_eV": -3.99, "lower_mark_eV": -5.8, "upper_mark_eV": -2.1}, "Al 3p": {"electrons_per_atom": 2.2, "centre_eV": -3.81, "lower_mark_eV": -9.2, "upper_mark_eV": -0.4}, "Ge 4s": {"electrons_per_atom": 1.5, "centre_eV": -9.35, "lower_mark_eV": -11.0, "upper_mark_eV": -2.6}, "Ge 4p": {"electrons_per_atom": 3.1, "centre_eV": -3.97, "lower_mark_eV": -6.6, "upper_mark_eV": -0.6}}, "states_at_the_fermi_level_per_eV_per_atom": 0.54, "mean_states_per_eV_per_atom_in_ranges_from_the_fermi_level": {"−1.5 to 0 eV": 0.41, "−0.3 to 0 eV": 0.51, "0 to 0.3 eV": 0.47, "0 to 1.5 eV": 0.37}, "shares_at_the_fermi_level_percent": {"Pt 5d": 36, "Ge 4p": 29, "Ca 3d": 15, "Al 3p": 8, "Ge 4s": 2, "the rest": 11}, "states_at_the_fermi_level_per_eV_per_atom_of_its_element": {"Ca 3d": 0.41, "Pt 5d": 0.48, "Al 3p": 0.41, "Ge 4s": 0.04, "Ge 4p": 0.52}}, "ground_state": {"method": "r²SCAN", "program": "our DFT code", "energy_above_hull_meV_per_atom": 21, "magnetic_order": "none"}, "notes_on_the_results": {"notes": ["Within 1.5 eV of the Fermi level the density of states, per eV and atom and averaged over about 0.1 eV, is highest (0.55) at −0.05 eV. Within 1.5 eV of the Fermi level it is lowest (0.27) at +1.35 eV."]}, "run_times": {"this_property": ["Our DFT code, r²SCAN single point with density of states, 2 runs (10 atoms, 324 k-points, 1,792-point k-mesh for the density of states): 26 to 31 s each on 16 vCPUs (AMD EPYC).", "Of these, the runs added for the analysis of the shells (methods run: r²SCAN) used 8.3 vCPU-minutes.", "Of these, the runs added for the analysis of the Fermi level (methods run: r²SCAN) used 6.9 vCPU-minutes.", "A calculation may also rest on runs that weren't added for it."]}}